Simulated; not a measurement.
{"formula": "CuCrO2", "space_group": "R-3m", "property": "the electronic and static permittivities, Born charges and optical vibrations at Γ", "method": {"name": "a repeat of the dielectric response, starting from the crystal as relaxed in r²SCAN+U (U = 1 eV on Cr)", "program": "VASP 6.6.1", "the_first_calculation_was_run_in": "r²SCAN+U, with HSE06's ε∞", "as_run": ["The repeat took the electronic permittivity from our DFT code, so it doesn't test that."], "by_quantity": ["static permittivity: r²SCAN+U, with HSE06's ε∞; with our DFT code's ε∞"], "the_first_calculation_in_general": "Perturbation theory gives the electronic permittivity and, except in most magnets, the Born charges. Where it can't take the ground state's functional, another stands in. Harmonic vibrations give the ions' part. Against measurements, r²SCAN's electronic permittivity was typically 5% off (HSE06's 2%), at worst 31% high or 66% low, and the top frequency 3%. Across 120 crystals, r²SCAN's static permittivity was typically 4% off below 20, and 21% above. Our DFT code gives the electrons' response and force constants. A repeat uses VASP. Our own scripts take slopes where runs give only forces or Berry phases, impose symmetry and sum rules, find the modes, and apply Gonze and Lee's formulas."}, "notes": ["The repeat took the electronic permittivity from our DFT code, so it doesn't test that."], "values": {"static_permittivity": "8.4 (with our DFT code's ε∞)", "lowest_optical_vibration_at_Γ_in_cm⁻¹": 144, "highest_vibration_at_Γ_without_the_longitudinal_shift_in_cm⁻¹": 707, "highest_vibration_at_Γ_with_the_longitudinal_shift_in_cm⁻¹": 776}, "structure": {"cell": {"a": 2.972, "c": 17.095}, "sites": [["Cu", "3a", 0, 0, 0], ["Cr", "3b", 0, 0, 0.5], ["O", "6c", 0, 0, 0.1074]], "relaxed_in": "r²SCAN+U (U = 1 eV on Cr)", "starting_structure": "a measured one from the Crystallography Open Database"}, "notes_on_the_results": {"notes": ["VASP calculated the Born charges from Berry phases, and the vibrations at Γ from displacements, in r²SCAN+U, for the crystal as our DFT code relaxed it, in its magnetic order and averaged over that order's domains.", "Born charges in e, as means over directions: Cu +0.89 (principal values +0.58, +0.58 and +1.50), Cr +3.12 (principal values +2.09, +3.63 and +3.63), O −2.00.", "Optical vibrations at Γ, without the longitudinal shift, in cm⁻¹: 144* (×2), 381*, 458 (×2), 507* (×2), 693*, 707. Those marked * are infrared-active. The lowest one's kinetic energy is 56% Cu, 33% Cr and 11% O, and the highest one's 100% O. With our DFT code's electronic permittivity, the highest frequency with the field of a long polar wave is 776 cm⁻¹.", "With our DFT code's electronic part, whose mean is 5.64, VASP's charges and vibrations give a static permittivity of 9.64 in the plane of a and b and 6.05 along c, with a mean of 8.44. The polar vibrations' mean frequency, weighted by what each adds and taken over inverse squares, is 525 cm⁻¹."]}, "run_times": {"this_calculation": ["VASP, r²SCAN+U forces in one displaced cell for Γ phonons, 8 runs (8 atoms, 168 k-points, spin-polarised): 2.1 to 4.0 min each on 16 vCPUs, summing to 23 min.", "VASP, r²SCAN+U single point with Berry-phase polarisation, 9 runs (8 atoms, 300 k-points, spin-polarised): 3.1 to 6.5 min each on 16 vCPUs, summing to 43 min.", "Together these used 18 vCPU-hours."]}}